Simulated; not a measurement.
{"formula": "Ce3AlVS7", "space_group": "P6_3", "property": "band gap", "method": {"name": "HSE06, without phonons or spin–orbit coupling", "program": "dft", "known_error": "In our tests on 44 magnetic insulators of 3d metals, HSE06 missed the measured gap, mostly an edge of absorption, by 0.7 eV on average, and was usually too wide."}, "notes": ["HSE06 can open a false gap in a magnetic chalcogenide, pnictide or intermetallic compound of V, Cr, Fe, Co or Ni that is really a metal, or make a real gap far too wide: in one of our tests three times the measured one.", "Excitations within a partly filled d shell can absorb light far below this gap.", "The remaining notes are on the crystal's structure and ground state.", "r²SCAN leaves the 4f electron of trivalent Ce at the Fermi level, which can make an insulator a metal. A partly filled 4f shell has several states in r²SCAN, and a calculation can end in one that is up to 0.1 eV per atom above the lowest.", "r²SCAN can choose the wrong magnetic order, or give one to a crystal that really has none."], "caution": "The crystal's structure or ground state is in some doubt; see the notes after the results.", "structure": {"cell": {"a": 10.044, "c": 6.147}, "sites": [["Ce", "6c", 0.1476, 0.3757, 0], ["Al", "2b", "1/3", "2/3", 0.4222], ["V", "2a", 0, 0, 0.3179], ["S", "2b", "1/3", "2/3", 0.7843], ["S", "6c", 0.0928, 0.2293, 0.5703], ["S", "6c", 0.0981, 0.5768, 0.2774]], "relaxed_in": "r²SCAN", "starting_structure": "a calculated one from the Materials Project"}, "values": {"band_gap_eV": 2.52, "gap_type": "indirect, but nearly direct", "valence_top_at": "H", "conduction_bottom_at": "L", "least_direct_gap_eV": 2.53, "least_direct_gap_at": "L"}, "ground_state": {"method": "r²SCAN", "program": "dft", "energy_above_hull_meV_per_atom": 0, "band_gap_eV": 0.94, "magnetic_order": "antiferromagnetic", "kind_of_order_is_decided_in_this_method": false}, "notes_on_the_results": {"notes": ["At their nearest, the two edges' k-points lie 0.21 Å⁻¹ apart.", "The remaining notes are on the crystal's structure and ground state.", "The magnetic order is undecided, since the lowest states are too close to rank with confidence."]}, "run_times": {"this_property": ["HSE06 single point with band energies (24 atoms, 16 k-points, bands at 2 k-points, spin-polarised): 31 min on 16 vCPUs (AMD EPYC)."]}}